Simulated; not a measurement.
{"formula": "RbAu3Tl4", "space_group": "P4/mmm", "property": "Bader charges", "method": {"name": "r²SCAN, with Bader's analysis of the density", "program": "our DFT code", "known_error": "In our tests on over 100 crystals, our DFT code's and VASP's mean charges of an element differed by 0.01 e in the median, and by about 0.3 e at most, in perchlorates, where our DFT code's match a calculation with all the electrons."}, "notes": ["Sites are numbered by element in the order of the structure's list, and are given only where an element's atoms differ by 0.05 e or more.", "A Bader charge is not an oxidation state: in a salt it's usually smaller, and in an alloy it also counts how the atoms share the space.", "Our own script averages the atoms' charges, and gives any maximum of the density on a bond between two like atoms of a non-metal or metalloid to those atoms.", "Electrons between the atoms, as in an electride, count as an atom's unless the density has a maximum there.", "The values leave out spin–orbit coupling."], "values": {"mean_charges_e": {"Rb": 0.77, "Au": -0.61, "Tl": 0.26}, "charges_of_unlike_sites_e": {"Au1": -0.65, "Au2": -0.58}, "mean_basin_volumes_Å3": {"Rb": 27.3, "Au": 29.4, "Tl": 28.1}}, "structure": {"cell": {"a": 4.961, "c": 9.263}, "sites": [["Rb", "1a", 0, 0, 0], ["Au", "1b", 0, 0, 0.5], ["Au", "2h", 0.5, 0.5, 0.1485], ["Tl", "4i", 0, 0.5, 0.3201]], "relaxed_in": "r²SCAN", "starting_structure": "a calculated one from the Alexandria database"}, "ground_state": {"method": "r²SCAN", "program": "our DFT code", "energy_above_hull_meV_per_atom": 15, "magnetic_order": "none"}, "run_times": {"this_property": ["Our DFT code, r²SCAN single point with Bader charges (8 atoms, 384 k-points): 33 s on 4 vCPUs (Intel Xeon)."]}}